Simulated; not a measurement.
{"formula": "Ba2Sr3Al6", "space_group": "P-6m2", "property": "plasma frequency and Fermi velocity", "method": {"name": "r²SCAN", "program": "The DFT code and BoltzTraP2 26.3.1", "known_error": "In our tests on 28 metals, its plasma frequencies missed the measured ones by 13% in the median and were mostly too high, most of all in the magnets Fe and FeSn, at 1.7 and 2.6 times the measured."}, "notes": ["BoltzTraP2 interpolated the bands from 364 irreducible k-points. The sums over the Fermi surface are at 300 K, without spin–orbit coupling. The plasma frequency is Drude's, unscreened. All electrons are taken to have one mean free path λ, which isn't calculated. Correlations that make electrons heavier are left out.", "These are the figures of the magnetic order that is given, and can change much with that order."], "caution": "The crystal's structure or ground state is in some doubt; see the notes after the results.", "structure": {"cell": {"a": 5.918, "c": 10.997}, "sites": [["Ba", "2g", 0, 0, 0.1961], ["Sr", "1c", "1/3", "2/3", 0], ["Sr", "2i", "2/3", "1/3", 0.3289], ["Al", "1e", "2/3", "1/3", 0], ["Al", "2h", "1/3", "2/3", 0.3143], ["Al", "3k", 0.1595, 0.8405, 0.5]], "relaxed_in": "r²SCAN", "starting_structure": "a calculated one from the Open Quantum Materials Database"}, "values": {"plasma_frequency_eV": 2.23, "rms_fermi_velocity_1e5_m_per_s": 2.92, "resistivity_times_mean_free_path_1e-16_ohm_m2": 33.2, "lowest_plasma_frequency_eV": 2.21, "highest_plasma_frequency_eV": 2.24, "resistivity_times_mean_free_path_along_best_axis_1e-16_ohm_m2": 32.1, "resistivity_times_mean_free_path_along_worst_axis_1e-16_ohm_m2": 33.7, "spin_polarisation_of_current_percent": 4}, "ground_state": {"method": "r²SCAN", "program": "dft", "energy_above_hull_meV_per_atom": 17, "magnetic_order": "ferromagnetic", "kind_of_order_is_decided_in_this_method": false}, "notes_on_the_results": {"notes": ["The plasma frequency is 2.24 eV in the ab plane and 2.21 along c, with a root mean square of 2.23.", "The resistivity times λ is 33.7 × 10⁻¹⁶ Ω m² in the ab plane and 32.1 along c, with a harmonic mean of 33.2.", "The mean plasma frequency is 1.61 eV for the majority spin and 1.54 eV for the minority spin, which add in squares. In these sums the two spins have 0.28 and 0.40 states per eV and atom, with root-mean-square velocities of 3.30 and 2.63 × 10⁵ m/s. With one relaxation time, the current's spin polarisation is 4%, in favour of the majority spin.", "The remaining notes are on the crystal's structure and ground state.", "The magnetic order is undecided, since the lowest states are too close to rank with confidence. DFT often gives a metal weak moments that the real one lacks, so this one's may not be real."]}, "run_times": {"this_property": ["r²SCAN single point with band energies, 7 runs (11 atoms, 405 k-points, spin-polarised): from 31 s (bands at 64 k-points) to 1.8 min (bands at 320 k-points) on 16 vCPUs (AMD EPYC), summing to 6.3 min.", "BoltzTraP2, band interpolation and Boltzmann transport, 4 runs (11 atoms, 12 bands): from 3 s (30 irreducible k-points) to 5 s (364 irreducible k-points) on 4 vCPUs (Intel Xeon), summing to 15 s.", "Together these used 1.7 vCPU-hours."]}}